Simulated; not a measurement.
{"formula": "C10H12La2O16", "space_group": "P2_1/c", "property": "relaxed structure and formation energy", "method": {"name": "r²SCAN+rVV10", "program": "dft", "known_error": "On molecular and organic crystals with hydrogen in our tests, none with a Hubbard U, it put 14 formation energies 0.1 eV per atom below their measured enthalpies, and made volumes 5% too small, on average. Its competing phases and elements may have used any of our builds. Put on one zero, their energies agreed within 0.13 meV per atom in nine of ten, but about one magnetic run in fifty ended in another state."}, "notes": ["The hull is built from a list of measured and predicted phases of these elements, in the same method. Most of those were relaxed by a learned potential and then loosely by DFT, which in a few left the potential's cell as it was.", "The formation energy leaves out zero-point energy, which matters with so much hydrogen.", "An organic compound can lie far above the hull and still keep, since its bonds change only over high barriers.", "The groups are judged by their atoms' distances, and leave out bonds to metals.", "A label such as H1 counts that element's sites, in the structure's order.", "The formation energy is relative to double hcp La, H₂ molecules, graphite and O₂ molecules.", "Our list of phases has no other structure of this formula, so none was compared.", "The gap in r²SCAN+rVV10 is typically 20 to 30% too narrow, by our tests."], "values": {"formation_energy_eV_per_atom": -1.272, "energy_above_hull_meV_per_atom": 126, "cohesive_energy_eV_per_atom": 5.25, "band_gap_eV": 4.18, "gap_is_direct": true, "least_direct_gap_eV": 4.18, "density_g_per_cm3": 2.79, "volume_Å3_per_atom": 9.89, "magnetic_order": "none", "covalent_groups_of_non_metals_per_formula_unit": {"C4H4O5": 2, "H2O": 2, "C2O4": 1}, "dimensions_of_bonding": 3, "is_polar": false, "nearest_neighbours_Å": {"H–O": 0.97, "H–C": 1.09, "C–O": 1.25, "La–O": 2.5}, "neighbours": {"La": "10 O at 2.50 to 2.80 Å", "H1, H2, H3 and H5": "1 C at 1.09 to 1.10 Å", "H4": "1 O at 0.97 Å, facing 1 O at 1.89 Å (O–H···O 173°)", "H6": "1 O at 0.99 Å, facing 1 O at 1.72 Å (O–H···O 168°)", "C1 and C5": "2 H at 1.09 to 1.10 Å (107° apart), 1 O at 1.42 Å and 1 C at 1.51 to 1.52 Å (O–C–C 108 to 109°)", "C2, C3 and C4": "2 O at 1.25 to 1.27 Å (122 to 126° apart) and 1 C at 1.51 to 1.55 Å", "O1": "2 C at 1.42 Å (116° apart) and 1 La at 2.70 Å", "O2 and O8": "1 C at 1.26 Å and 2 La at 2.50 to 2.80 Å", "O3, O4, O5 and O6": "1 C at 1.25 to 1.27 Å and 1 La at 2.52 to 2.57 Å", "O7": "2 H at 0.97 and 0.99 Å (107° apart) and 1 La at 2.54 Å"}, "lowest_mixture_of_other_formulas": [{"formula": "H2O", "space_group": "R-3", "share_of_atoms": 0.45, "formation_energy_eV_per_atom": -1.067, "structure_is_from": "the Materials Project"}, {"formula": "La2(CO3)3", "space_group": "I2_13", "share_of_atoms": 0.35, "formation_energy_eV_per_atom": -2.474, "structure_is_from": "our own calculations"}, {"formula": "C", "share_of_atoms": 0.163}, {"formula": "CO2", "space_group": "Pa-3", "share_of_atoms": 0.037, "formation_energy_eV_per_atom": -1.384, "structure_is_from": "the Materials Project"}], "energy_above_that_mixture_meV_per_atom": 126}, "structure": {"cell": {"a": 6.924, "b": 17.333, "c": 6.827, "beta": 104.97}, "sites": [["La", "4e", 0.2351, 0.0817, 0.4212], ["H", "4e", -0.0012, 0.1904, 0.8073], ["H", "4e", 0.0622, 0.6998, 0.4581], ["H", "4e", 0.2951, 0.7168, 0.0109], ["H", "4e", 0.3613, 0.0982, 0.9194], ["H", "4e", 0.332, 0.6794, 0.2581], ["H", "4e", 0.4795, 0.5499, 0.6558], ["C", "4e", 0.0237, 0.2258, 0.9455], ["C", "4e", 0.0963, 0.5221, 0.4962], ["C", "4e", 0.2449, 0.2232, 0.0528], ["C", "4e", 0.2342, 0.5966, 0.0219], ["C", "4e", 0.2334, 0.6772, 0.1048], ["O", "4e", 0.0328, 0.6964, 0.1002], ["O", "4e", 0.0703, 0.5649, 0.9361], ["O", "4e", 0.083, 0.5703, 0.3577], ["O", "4e", 0.2519, 0.506, 0.6318], ["O", "4e", 0.309, 0.1588, 0.1301], ["O", "4e", 0.3471, 0.2173, 0.555], ["O", "4e", 0.3862, 0.0731, 0.8007], ["O", "4e", 0.3986, 0.5628, 0.0399]], "relaxed_in": "r²SCAN+rVV10", "before_relaxation": {"source": "a measured one from the Crystallography Open Database", "space_group": "P2_1/c", "cell": {"a": 6.958, "b": 17.302, "c": 7.003, "beta": 105.47}, "sites": [["La", "4e", 0.2298, 0.082, 0.4152], ["H", "4e", 0.0076, 0.1833, 0.841], ["H", "4e", 0.0724, 0.712, 0.472], ["H", "4e", 0.286, 0.7163, 0.0355], ["H", "4e", 0.304, 0.0888, 0.8828], ["H", "4e", 0.3384, 0.6794, 0.2555], ["H", "4e", 0.4826, 0.5563, 0.6591], ["C", "4e", 0.0173, 0.2263, 0.9438], ["C", "4e", 0.0965, 0.5218, 0.498], ["C", "4e", 0.2375, 0.2242, 0.0533], ["C", "4e", 0.2397, 0.5967, 0.0264], ["C", "4e", 0.2397, 0.6771, 0.1114], ["O", "4e", 0.0396, 0.6962, 0.1065], ["O", "4e", 0.076, 0.5642, 0.9474], ["O", "4e", 0.0855, 0.5685, 0.3604], ["O", "4e", 0.2496, 0.5058, 0.6336], ["O", "4e", 0.2995, 0.1605, 0.1348], ["O", "4e", 0.3382, 0.2168, 0.5526], ["O", "4e", 0.3801, 0.0729, 0.7906], ["O", "4e", 0.4039, 0.5644, 0.0381]]}}, "measured": ["Measured at 293 K: a = 6.958 Å, b = 17.302 Å, c = 7.003 Å and β = 105.47° (Solid State Sciences 2, 279, 2000; COD 1519100). The relaxed volume is 2.6% smaller. In the measured cell, the relaxed fractional coordinates put every atom but H within 0.09 Å of its measured place, and every H within 0.45 Å. A measured place of H is often rough, above all where it was found with X-rays, which hardly see H and put it too near the atom that it is bonded to."], "notes_on_the_results": {"notes": ["DFT reaches this structure both by itself and after a learned potential has taken the relaxation's first steps. No distortion of lower symmetry was looked for, except any that an order of spins or orbitals brings, so the crystal may be unstable against one.", "Through its 10 O, La shares edges with 2 La. That count leaves out C.", "No moments survive from a start with parallel spins.", "The band gap is direct, at the zone-boundary point k = (0.5, 0, 0). The conduction bands are as low at Γ, to within 0.01 eV. Here k is in the reciprocal axes of the conventional cell."]}, "run_times": {"relaxation_and_ground_state": ["The learned potential PET-MAD, first guess at the structure, which DFT may not use (80 atoms): 48 s on 4 vCPUs (AMD EPYC).", "r²SCAN+rVV10 single point, 3 runs (80 atoms): from 16 s (12 k-points, spin-polarised) to 29 s (60 k-points) on 16 vCPUs (AMD EPYC), summing to 64 s.", "r²SCAN+rVV10 relaxation, 2 runs (80 atoms): 27 s (8 k-points, 10 steps) and 30 s (12 k-points, 9 steps) on 16 vCPUs (AMD EPYC).", "r²SCAN+rVV10 single point with band energies, 2 runs (80 atoms, 12 k-points): 13 s (bands at 12 k-points) and 28 s (bands at 42 k-points) on 16 vCPUs (AMD EPYC).", "Together these used 46 vCPU-minutes."]}}